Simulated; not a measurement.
{"formula": "MgNi2Cl6", "space_group": "C2/m", "property": "refractive index and optical absorption", "method": {"name": "r²SCAN+U+rVV10 by independent particles, moved to HSE06's gap, without excitons, local fields, phonons or spin–orbit coupling", "program": "dft", "known_error": "We have no test on magnets, and in our tests on 54 other crystals with direct gaps over 1.2 eV, it missed the refractive index measured below the gap by 3% on average."}, "notes": ["In a magnet one shift for all transitions is crude, and those within an ion's own shell, which colour many such crystals, are missing. Local fields would lower the index and the absorption most for light polarised perpendicular to its layers. In our tests on four layered semiconductors, that index less the one within the layers was 0.2 to 0.6 too high, so a large birefringence may be half the real one, and a small one many times too small or of the wrong sign.", "The onsets share the error of HSE06's gap. In our tests on 44 magnetic insulators of 3d metals, HSE06 missed the measured gap, mostly an edge of absorption, by 0.7 eV on average, and was usually too wide.", "The remaining notes are on the crystal's structure and ground state.", "In our tests on five chlorides and bromides, the gap in r²SCAN with a U was up to 1.5 eV too narrow.", "r²SCAN+U+rVV10 can choose the wrong magnetic order, or give one to a crystal that really has none."], "structure": {"cell": {"a": 13.072, "b": 3.516, "c": 8.408, "beta": 105.88}, "sites": [["Mg", "2a", 0, 0, 0], ["Ni", "4i", 0.3325, 0, 0.6643], ["Cl", "4i", 0.0366, 0, 0.3065], ["Cl", "4i", 0.2983, 0, 0.3688], ["Cl", "4i", 0.3624, 0, 0.9609]], "relaxed_in": "r²SCAN+U+rVV10 (U = 2.4 eV on Ni)", "starting_structure": "a calculated one from the Alexandria database"}, "values": {"refractive_index_at_long_wavelengths": 1.84, "electronic_permittivity": 3.4, "refractive_index_at_589_nm": 1.88, "refractive_index_at_589_nm_by_polarisation": {"at 28° from a": 1.84, "at 44° from c": 1.9, "along b": 1.9}, "birefringence_at_long_wavelengths": 0.058, "birefringence_at_589_nm": 0.065, "abbe_number": 34, "onset_of_direct_absorption_at_1_per_μm_eV": 4.53, "onset_above_band_gap_eV": 0.12, "onset_of_direct_absorption_at_10_per_μm_eV": 4.87, "direct_absorption_at_589_nm_per_μm": 0, "efficiency_of_an_ideal_solar_cell_0.5_μm_thick_by_direct_absorption_percent": 0.0}, "ground_state": {"method": "r²SCAN+U+rVV10", "program": "dft", "energy_above_hull_meV_per_atom": 6, "magnetic_order": "antiferromagnetic"}, "notes_on_the_results": {"notes": ["Every transition is moved up by 1.04 eV, which makes the least direct gap 4.42 eV, as in HSE06. That is also its band gap, to within 0.02 eV.", "The transition across r²SCAN+U+rVV10's least direct gap is forbidden or nearly so: its Kane energy 2|p|²/m is under 0.01 eV. No transition at that point up to 3.0 eV higher has a mean Kane energy of 1 eV.", "Some polarisation reaches 1 per μm at 4.50 eV, and at 4.62 eV all of them do, a spread of 0.12 eV. The first polarisation lies at 46° from a and the last at 29° from c, 88° apart.", "Up to 11 eV, the mean ε₂, smoothed by 0.1 eV, has peaks of 2.5 at 5.3 eV, 1.4 at 6.4 eV, 1.4 at 8.1 eV and 5.9 at 9.9 eV."]}, "run_times": {"this_property": ["HSE06 single point with band energies (18 atoms, 18 k-points, bands at 10 k-points, spin-polarised): 65 s on 16 vCPUs (Intel Xeon).", "r²SCAN+U+rVV10 single point with independent-particle optics (18 atoms, 120 k-points, 179 bands, k·p interpolation between the k-points, spin-polarised): 3.2 min on 16 vCPUs (Intel Xeon).", "r²SCAN+U+rVV10 single point with independent-particle optics (18 atoms, 120 k-points, 1 k-point for the optics, 54 empty bands, spin-polarised): 65 s on 16 vCPUs (Intel Xeon).", "Together these used 86 vCPU-minutes."]}}